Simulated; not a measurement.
{"formula": "Sc2Mo3Si4", "space_group": "P2_1/c", "property": "orbital make-up of the electronic states", "method": {"name": "r²SCAN, with Löwdin's projections of the states", "program": "our DFT code", "known_error": "In our tests on 61 crystals, our DFT code and VASP agreed within 0.05 eV on a centre and 1 point on a share nine times in ten, but another choice of orbitals often changes a share by 10 to 60% of itself, and typically moves a centre by 0.1 eV, or by 0.3 for an early metal's d and 0.7 for a metal's p."}, "notes": ["Our DFT code projects the states on free atoms' orbitals, made orthogonal by Löwdin's method, and our own script averages over energy, so counts and shares are approximate.", "A shell's centre is the mean energy of the middle 80% of its filled states, over all its element's atoms, and its marks are the means around their 10% and 90% points. Its count includes its share of the bonds, so a formally empty shell has one too.", "Energies are from the Fermi level, and states are counted down to −17 eV. A shell may have gaps between its marks, so its centre is a mean and needn't be a level. Weight in a distant band can pull a mark far out, and the centre too.", "Densities of states are of both spins, and are converged to about 5%, except beside narrow peaks and in dips. Those at the Fermi level are averaged over about 0.1 eV, so beside a steep edge they take in its tail.", "The rest of the states lies in shells that aren't named, such as most elements' outer s, or in no orbital, as between the atoms. Most metals' empty p shells aren't projected on, so their neighbours' counts and shares take in part of that weight.", "The d shell of Sc is wide enough to take in part of the neighbours' states, so its weight in the filled states and at the Fermi level can be too high."], "caution": "The crystal's structure or ground state is in some doubt; see the notes after the results.", "values": {"filled_shells": {"Sc 3d": {"electrons_per_atom": 2.0, "centre_eV": -2.48, "lower_mark_eV": -6.6, "upper_mark_eV": -0.8}, "Mo 4d": {"electrons_per_atom": 5.5, "centre_eV": -2.81, "lower_mark_eV": -6.1, "upper_mark_eV": -0.7}, "Si 3p": {"electrons_per_atom": 2.9, "centre_eV": -3.82, "lower_mark_eV": -6.7, "upper_mark_eV": -1.8}}, "states_at_the_fermi_level_per_eV_per_atom": 0.3, "mean_states_per_eV_per_atom_in_ranges_from_the_fermi_level": {"−1.5 to 0 eV": 0.44, "−0.3 to 0 eV": 0.4, "0 to 0.3 eV": 0.44, "0 to 1.5 eV": 0.59}, "shares_at_the_fermi_level_percent": {"Mo 4d": 68, "Sc 3d": 17, "Si 3p": 9, "the rest": 6}, "states_at_the_fermi_level_per_eV_per_atom_of_its_element": {"Sc 3d": 0.23, "Mo 4d": 0.62, "Si 3p": 0.063}}, "structure": {"cell": {"a": 6.688, "b": 6.75, "c": 6.55, "beta": 108.75}, "sites": [["Sc", "4e", 0.3079, 0.1711, 0.4381], ["Mo", "2a", 0, 0, 0], ["Mo", "4e", 0.2537, 0.6649, 0.2523], ["Si", "4e", 0.0013, 0.131, 0.629], ["Si", "4e", 0.4144, 0.5393, 0.6386]], "relaxed_in": "r²SCAN", "starting_structure": "a calculated one from the Alexandria database"}, "ground_state": {"method": "r²SCAN", "program": "our DFT code", "energy_above_hull_meV_per_atom": 13, "magnetic_order": "none"}, "notes_on_the_results": {"notes": ["Within 1.5 eV of the Fermi level the density of states, per eV and atom and averaged over about 0.1 eV, is highest (0.93) at the upper end of that range. Within 1.5 eV of the Fermi level it is lowest (0.20) at −0.60 eV.", "The remaining notes are on the crystal's structure and ground state.", "The crystal lies 13 meV per atom above another structure of this formula, one from the Materials Project in space group Pnma."]}, "run_times": {"this_property": ["Our DFT code, r²SCAN single point with density of states (18 atoms, 6×6×6 k-mesh, 1,210-point k-mesh for the density of states): 89 s on 16 vCPUs (Intel Xeon)."]}}